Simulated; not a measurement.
{"formula": "SnGe2Se2S", "space_group": "Cmc2_1", "property": "effective masses", "method": {"name": "r²SCAN+rVV10 without spin–orbit coupling or phonons, as the bare bands' conductivity masses, averaged over each edge's carriers at 300 K", "program": "The DFT code and BoltzTraP2 26.3.1", "known_error": "In our tests against HSE06 with spin–orbit coupling, r²SCAN's mean masses were 8% off for the electrons of 12 semiconductors and 13% off for the holes of nine, which were mostly too light."}, "notes": ["A carrier's mass is the harmonic mean over directions.", "The distance to the next band is the least at one k-point, among the states within 0.1 eV of the edge.", "Coordinates of k are in the reciprocal axes of the conventional cell.", "The remaining notes are on the crystal's structure and ground state.", "The gap in r²SCAN+rVV10 is typically 20 to 30% too narrow, by our tests."], "values": {"electron_mass_mₑ": 0.73, "electron_masses_by_direction_mₑ": {"along b": 0.49, "along a": 0.57, "along c": 3.2}, "electron_density_of_states_mass_mₑ": 1.9, "effective_density_of_conduction_states_at_300_K_per_cm3": 6.8e+19, "conduction_bottom_at": "zone-boundary point k = (0.5, 0.5, 0)", "distance_to_the_next_conduction_band_eV": 0.7, "hole_mass_mₑ": 0.78, "hole_masses_by_direction_mₑ": {"along a": 0.48, "along c": 1.1, "along b": 1.1}, "hole_density_of_states_mass_mₑ": 0.81, "effective_density_of_valence_states_at_300_K_per_cm3": 1.8e+19, "valence_top_at": "Γ", "distance_to_the_next_valence_band_eV": 0.32}, "structure": {"cell": {"a": 15.161, "b": 8.635, "c": 5.853}, "sites": [["Sn", "4a", 0, 0.183, 0], ["Ge", "8b", 0.1485, 0.3527, 0.4822], ["Se", "8b", 0.1471, 0.3581, 0.9208], ["S", "4a", 0, 0.2635, 0.4327]], "relaxed_in": "r²SCAN+rVV10", "starting_structure": "a calculated one from the Alexandria database"}, "ground_state": {"method": "r²SCAN+rVV10", "program": "dft", "energy_above_hull_meV_per_atom": 173, "magnetic_order": "none"}, "run_times": {"this_property": ["r²SCAN+rVV10 single point with band energies, 5 runs (12 atoms, 24 k-points): from 8 s (bands at 36 k-points) to 49 s (bands at 320 k-points) on 16 vCPUs (AMD EPYC), summing to 2.2 min.", "BoltzTraP2, band interpolation and Boltzmann transport (12 atoms, 5 bands, 482 irreducible k-points): 4 s on 4 vCPUs (AMD EPYC).", "Together these used 36 vCPU-minutes."]}}